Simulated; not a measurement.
{"formula": "Rb2TlNpSe4", "space_group": "P2/m", "property": "plasma frequency and Fermi velocity", "method": {"name": "r²SCAN+rVV10", "program": "The DFT code and BoltzTraP2 26.3.1", "known_error": "In our tests on 28 metals, its plasma frequencies missed the measured ones by 13% in the median and were mostly too high, most of all in the magnets Fe and FeSn, at 1.7 and 2.6 times the measured."}, "notes": ["BoltzTraP2 interpolated the bands from 322 irreducible k-points. The sums over the Fermi surface are at 300 K, without spin–orbit coupling. The plasma frequency is Drude's, unscreened. All electrons are taken to have one mean free path λ, which isn't calculated. Correlations that make electrons heavier are left out.", "In reality an actinide's 5f bands are much changed by spin–orbit coupling and by correlation, which are left out, so these figures are only a rough guide wherever those bands reach the Fermi level.", "These are the figures of the magnetic order that is given, and can change much with that order.", "The remaining notes are on the crystal's structure and ground state.", "A partly filled 5f shell has several states in r²SCAN, and a calculation can end in one that is up to 0.1 eV per atom above the lowest, with another gap and another ranking of the magnetic orders.", "The ground state's moments on neptunium are the spins alone, without the orbital moments that spin–orbit coupling brings. The real moments on neptunium, and their order, may be quite different, or they may vanish.", "r²SCAN puts the filled 5f levels of neptunium too high and the empty ones too low, which can close a gap.", "r²SCAN+rVV10 can give a metal moments that are too large, or that the real one lacks, and can choose the wrong order."], "caution": "Some of these results are doubtful; see the notes after them.", "values": {"plasma_frequency_eV": 1.45, "rms_fermi_velocity_1e5_m_per_s": 3.22, "resistivity_times_mean_free_path_1e-16_ohm_m2": 77.3, "lowest_plasma_frequency_eV": 0.45, "highest_plasma_frequency_eV": 1.93, "resistivity_times_mean_free_path_along_best_axis_1e-16_ohm_m2": 43.8, "resistivity_times_mean_free_path_along_worst_axis_1e-16_ohm_m2": 656}, "structure": {"cell": {"a": 7.609, "b": 4.227, "c": 8.208, "beta": 107.58}, "sites": [["Rb", "1a", 0, 0, 0], ["Rb", "1e", 0.5, 0.5, 0], ["Tl", "1f", 0, 0.5, 0.5], ["Np", "1g", 0.5, 0, 0.5], ["Se", "2m", 0.2396, 0, 0.6942], ["Se", "2n", 0.278, 0.5, 0.2985]], "relaxed_in": "r²SCAN+rVV10", "starting_structure": "a calculated one from the Alexandria database"}, "ground_state": {"method": "r²SCAN+rVV10", "program": "dft", "energy_above_hull_meV_per_atom": 54, "magnetic_order": "antiferromagnetic"}, "notes_on_the_results": {"notes": ["The plasma frequency is 1.93 eV along b, 1.54 at 3° from a and 0.45 at 3° from the normal to the ab plane, with a root mean square of 1.45. On their own k-mesh, these sums have 0.25 states per eV and atom at the Fermi level.", "The resistivity times λ is 43.8 × 10⁻¹⁶ Ω m² along b, 69.3 at 2° from a and 656 at 2° from the normal to the ab plane, with a harmonic mean of 77.3.", "In this method it has few carriers, whose number rests on a slight overlap of the bands, so these figures are only rough.", "The remaining notes are on the crystal's structure and ground state.", "Spin–orbit coupling takes the ground state's density of states at the Fermi level from 0.24 to 0.30 per eV per atom."]}, "run_times": {"this_property": ["r²SCAN+rVV10 single point with band energies, 5 runs (16 atoms, 180 k-points, spin-polarised): from 2.3 min (bands at 46 k-points) to 7.1 min (bands at 320 k-points) on 16 vCPUs (Intel Xeon), summing to 26 min.", "BoltzTraP2, band interpolation and Boltzmann transport, 3 runs (16 atoms, 10 bands): from 3 s (46 irreducible k-points) to 4 s (322 irreducible k-points) on 4 vCPUs (AMD EPYC), summing to 10 s.", "Together these used 7.0 vCPU-hours."]}}